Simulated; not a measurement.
{"formula": "Ba(NH3)(BH4)2", "space_group": "Pnma", "property": "lattice thermal conductivity", "of": {"temperature_K": 600}, "method": {"name": "the phonons' Boltzmann equation with three-phonon, four-phonon and isotope scattering, and wave-like tunnelling between branches, on forces from r²SCAN", "program": "The DFT code, phono3py 4.13 and FourPhonon 1.3, with our own scripts for the force constants", "known_error": "In our tests near 300 K, some in PBEsol, crystals that were too anharmonic for this method or had imaginary modes came out at 0.3 to 4 times the measured value."}, "notes": ["Wavevectors q are in the reciprocal axes of the conventional cell.", "The remaining notes are on the crystal's structure and ground state.", "The gap in r²SCAN is typically 20 to 30% too narrow, by our tests."], "caution": "Some of these results are doubtful; see the notes after them.", "values": {"conductivity_W_per_m_K": null}, "structure": {"cell": {"a": 12.733, "b": 5.007, "c": 9.178}, "sites": [["Ba", "4c", 0.1598, 0.25, 0.073], ["B", "4c", 0.228, 0.25, 0.3921], ["B", "4c", 0.4737, 0.25, 0.6603], ["N", "4c", 0.3813, 0.25, 0.0568], ["H", "4c", 0.1334, 0.25, 0.3718], ["H", "4c", 0.244, 0.25, 0.5233], ["H", "4c", 0.3921, 0.25, 0.7296], ["H", "4c", 0.4032, 0.25, 0.9504], ["H", "4c", 0.4503, 0.25, 0.5306], ["H", "8d", 0.0248, 0.0498, 0.8136], ["H", "8d", 0.0852, 0.5877, 0.6039], ["H", "8d", 0.2328, 0.5518, 0.835]], "relaxed_in": "r²SCAN", "starting_structure": "a measured one from the Crystallography Open Database"}, "ground_state": {"method": "r²SCAN", "program": "dft", "energy_above_hull_meV_per_atom": 0, "magnetic_order": "none"}, "notes_on_the_results": {"notes": ["The conductivity isn't settled, since at 600 K the calculated widths of its phonons are on average 78.5% of their frequencies, counting none as over 100%, and we trust this perturbation theory only up to 8%. Without four-phonon scattering, whose calculated rates are unsure once they are so high, the mean width would be 11.1%. The fitted force constants give no imaginary phonon.", "The solution itself came to 2.42 W/(m K), as a mean over directions. That and the figures below may be far off, and count as no values. In our tests, crystals that were too anharmonic mostly came out at 0.4 to 0.9 times their measured conductivities, but CuI at 4 times. The force constants were fitted to the forces in 36 randomly displaced supercells, with Born charges found by perturbation theory with r²SCAN.", "By direction, the solution came to 1.82 W/(m K) along a, 2.99 along b and 2.45 along c.", "The heat capacity is 2.61 MJ/(m³ K). In displacements as large as classical thermal motion's, the cubic forces are 26% of the harmonic ones. The strongest bonds set that figure, which says little of a loosely held atom. Over all the modes, most of which carry little heat, the phonons' widths are on average 78.5% of their frequencies, and would be 11.1% without four-phonon scattering. Four-phonon collisions make 57% of the scattering of those that carry the heat.", "Half of the heat is carried by phonons below 30 cm⁻¹, and nine tenths below 59, in a spectrum that reaches 3572 and whose widest gap runs from 2447 to 3447. Half is carried by free paths of over 1.4 nm, in modes that hold 0.20% of the heat capacity. Half is carried by phonons that are faster than 1.8 km/s, and half by those that live longer than 1.1 ps. These medians follow whichever modes still carry the heat, so more scattering can raise them.", "By frequency, in steps of 20 cm⁻¹ from zero, the shares of the heat are 31, 44, 15, 3, 1, 0, 0, 0 and 1%, with 5% above 180. By branch, counted from the lowest at each wavevector, the first 6 carry 51, 25, 7, 6, 1 and 1%, and the other 174 together 9%.", "These are the 8 modes with the largest shares of the heat on this mesh of 63 wavevectors, each with its number of equivalent wavevectors, its frequency, speed and lifetime, and their joint share: branch 1 at q = (0, 1/7, 0), ×2, 19 cm⁻¹, 2.0 km/s, 6.1 ps, 30.1%; branch 1 at q = (0, 0, 1/3), ×2, 23 cm⁻¹, 1.8 km/s, 1.6 ps, 9.2%; branch 2 at q = (0, 1/7, 1/3), ×4, 32 cm⁻¹, 1.9 km/s, 0.53 ps, 5.0%; branch 2 at q = (1/3, 1/7, 1/3), ×8, 36 cm⁻¹, 1.8 km/s, 0.35 ps, 4.9%; branch 1 at q = (1/3, 2/7, 0), ×4, 39 cm⁻¹, 1.5 km/s, 1.1 ps, 4.4%; branch 2 at q = (0, 2/7, 0), ×2, 39 cm⁻¹, 1.7 km/s, 1.4 ps, 4.2%; branch 1 at q = (0, 1/7, 1/3), ×4, 29 cm⁻¹, 1.6 km/s, 0.56 ps, 4.0%; branch 2 at q = (1/3, 2/7, 0), ×4, 41 cm⁻¹, 1.4 km/s, 1.1 ps, 3.8%. The modes nearest Γ also stand for the longer waves that the mesh misses, so their shares, and those of the lowest frequencies, depend on the mesh. The four-phonon rates are sampled at random, so the lifetime and share of a mode that is scattered mostly that way can be far off.", "It would be 13% higher without four-phonon scattering, the same with one isotope of each element, and the same by relaxation times, which treat every collision as resisting the flow. Tunnelling between modes gives 99% of it, or 2.4 W/(m K), which is left out of the shares of the heat above. In grains of 100 nm, whose walls scatter every phonon, it is 2.42 W/(m K), or 100% as much. That includes 2.4 W/(m K) of tunnelling, which was calculated again with the walls' scattering added to the modes' widths. Of the heat in those grains, tunnelling aside, half is carried below 31 cm⁻¹ and nine tenths below 60, and the lowest three branches carry 81%. With tunnelling, the conductivity within such a grain is 1.82 W/(m K) along a, 2.99 along b and 2.45 along c. Tunnelling isn't calculated again for the mean values without four-phonon scattering and with one isotope of each element, but is held at 2.4 W/(m K).", "By the fitted force constants, the lowest optical mode at Γ is 38 cm⁻¹, moving the atoms mostly along c, with 83% of its kinetic energy on Ba; and the lowest mode of the waves that double the cell, at q = (1/2, 0, 0), is 26 cm⁻¹, moving the atoms mostly along c, with 78% of its kinetic energy on Ba. Under 40 cm⁻¹ the fit can be off by tens of cm⁻¹, and can hide a weak instability. A mode can be low because its atoms are heavy, so these shares needn't show which atom is held most loosely.", "At 600 K its phonons are strongly damped. Heat then also shifts their frequencies, which is left out, and can change the value by a third or more. The widths and the four-phonon share may be too high, and the conductivity too low, since the crystal has stiff bonds, with phonons up to 3572 cm⁻¹, and where such bonds swing, as in a molecular ion, this method can overstate four-phonon scattering. Hydrogen's zero-point motion is large, and its effect on the force constants is left out. In our test, r²SCAN gave LiH 1.5 times its measured conductivity, and NaH 3 times a pressed pellet's.", "A separate calculation of its harmonic spectrum, by frozen waves, found no imaginary mode at its own wavevectors.", "The remaining notes are on the crystal's structure and ground state.", "Its volume ends 5% smaller than in the measured structure from which it began, which is beyond the usual error.", "The crystal's relaxation began in space group P2_12_12_1 with 60 atoms in the primitive cell, and ended within 0.03 Å of the higher symmetry of space group Pnma."]}, "run_times": {"this_property": ["Drawing of randomly displaced supercells: 6 s on 4 vCPUs (Intel Xeon).", "r²SCAN single point, 40 runs: from 7 s (180 atoms, 2 k-points) to 23 s (300 atoms, 4 k-points) on 16 vCPUs (AMD EPYC), summing to 9.1 min.", "r²SCAN DFPT permittivity and Born charges with their ground state (60 atoms, 16 k-points, further k-points of its own for the field's response): 22 s on 16 vCPUs (AMD EPYC).", "phono3py and FourPhonon, phonon Boltzmann transport with three-phonon scattering and randomly sampled four-phonon processes, after a fit of force constants to given forces (60 atoms, 63 three-phonon q-points): 13 min on 16 vCPUs (AMD EPYC).", "Together these used 5.9 vCPU-hours."]}}